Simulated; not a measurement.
{"material": "amorphous La₅₈Hf₃₃Al₉ oxide", "family": "amorphous high-κ oxides", "design": {"base": "La", "second": "Al", "second_percent": 9, "third": "Hf", "third_percent": 33, "fourth": null, "fourth_percent": 0, "nitrogen": 0}, "nominal_atomic_percent": {"Al": 3.38, "Hf": 12.38, "La": 21.76, "O": 62.48}, "method": "One cell of this glass, which learned potentials quenched from the melt and DFT then relaxed. One cell's values scatter about the glass's. Springs kept the hot anions from pairing. So fast a quench leaves more disorder than a real glass has, and the composition may really crystallise or unmix. VASP then calculated the cells in r²SCAN+rVV10 at one k-point, without spin. A cell counts as relaxed if no force is over 0.15 eV/Å. A learned potential proposes how the ions follow a strain or a field, and directions in which it slides are pinned. That can leave one cell's modulus a fifth too high. The moduli are Voigt's averages, an upper bound. Neighbours are counted within 1.32 times the cation's usual distance to its three nearest anions, and their means are over the cations. The mean bond length averages each kind of bond's median. The formation energy is from the elements' crystals and molecules, whose runs had their own cutoff and k-meshes, with no correction. The electrons' responses are plain r²SCAN's. The spectrum is of independent electrons on a finer mesh, with the empty bands raised by HSE06's shift. Tauc's line is fitted where α is 30,000 to 200,000 per cm, and no gap is given where it ends well below the cells' lowest transitions. The index is at 633 nm, from ε∞ in a finite field, with that spectrum's dispersion.", "check_against_measurements": {"summary": "Against measurements on dense films and bulk glasses of oxides and oxynitrides, this method's mean error, and its root-mean-square error in a change, were: density 1% low and 5% (45 cases); Young's modulus 18% low and 21% (29 cases); index 1% high and 3% (34 cases); dielectric constant κ 3% low and 37% (76 cases); Tauc gap 13% low and 23% (31 cases, and 1 with no value). Over amorphous materials of all sorts, they were 1% high and 2% for 50 bond lengths, and 1% high and 13% for 53 coordination numbers. No formation energy or thermal conductivity was compared.", "properties": {"density": {"bar": "met", "least_change_taken_as_resolved": "12%"}, "Young's modulus": {"bar": "missed, with an error in a change of 21% (23% among films), against a bar of 11% and 64% for predicting no change", "least_change_taken_as_resolved": "26%"}, "refractive index": {"bar": "missed, with an error in a change of 4.1% among films, against a bar of 3.5% and 19% for predicting no change", "least_change_taken_as_resolved": "7%"}, "dielectric constant κ": {"bar": "missed, with an error in a change of 37% (45% among films), against a bar of 15% and 90% for predicting no change", "least_change_taken_as_resolved": "57%"}, "Tauc gap": {"bar": "missed, with an error in a change of 23%, against a bar of 9% and 39% for predicting no change", "least_change_taken_as_resolved": "26%"}, "mean bond length": {"bar": "missed, with an error in a change of 2.7% among films, against a bar of 2% and 22% for predicting no change", "least_change_taken_as_resolved": "4%"}, "mean coordination number": {"bar": "missed, with an error in a change of 13% (15% among films), against a bar of 10% and 69% for predicting no change", "least_change_taken_as_resolved": "17%"}}}, "known_limit": "In the comparison with measurements, five of nine films with much La or Zr had a calculated κ of 1.6 to 1.8 times the measured one, though two of LaLuO₃ had a third too little. So a rise in κ that comes from adding either may not be real.", "atoms_in_the_cell": {"Al": 3, "Hf": 12, "La": 21, "O": 60}, "density_g_per_cm3": 7.067, "youngs_modulus_gpa": 106.727, "mean_coordination": 6.444, "mean_bond_length_angstrom": 2.325, "formation_energy_ev_per_atom": -3.728, "static_dielectric_constant": 22.806, "refractive_index": 2.042, "tauc_gap_ev": 5.447, "bulk_modulus_gpa": 97.65, "shear_modulus_gpa": 40.493, "electronic_dielectric_constant": 4.052, "hse06_gap_between_levels_at_gamma_ev": 5.115, "failures": [], "structure_from_the_learned_potential": {"cubic_cell_side_angstrom": 11.312, "positions_angstrom": {"Al": [[3.754, 10.232, 1.139], [2.684, 7.071, 7.064], [7.007, 5.975, 10.25]], "Hf": [[3.917, 1.904, 1.48], [0.864, 6.137, 9.894], [6.684, 1.341, 4.443], [9.703, 9.97, 3.959], [0.158, 8.955, 6.359], [3.833, 1.512, 6.795], [9.549, 6.408, 5.535], [6.005, 6.778, 7.141], [9.36, 3.545, 10.74], [1.247, 6.657, 3.993], [4.606, 0.438, 9.4], [8.043, 0.659, 10.042]], "La": [[1.442, 1.873, 9.748], [0.604, 4.012, 6.792], [5.705, 8.64, 10.34], [3.825, 9.61, 4.489], [9.379, 8.68, 9.184], [7.27, 3.519, 7.024], [9.74, 3.459, 3.912], [3.814, 6.763, 1.554], [1.04, 4.065, 1.559], [3.947, 4.471, 9.943], [9.404, 6.491, 1.294], [1.881, 9.633, 9.365], [0.857, 8.875, 1.315], [1.454, 1.107, 4.176], [7.136, 10.737, 1.794], [6.816, 3.722, 1.804], [6.923, 10.087, 6.683], [4.003, 4.357, 4.64], [10.091, 0.714, 6.933], [6.782, 7.335, 3.864], [10.488, 0.72, 1.124]], "O": [[7.884, 1.308, 6.063], [5.018, 3.315, 0.529], [4.158, 6.668, 7.921], [6.157, 10.663, 4.374], [2.337, 5.93, 5.741], [10.416, 5.258, 10.308], [8.681, 6.037, 3.606], [8.893, 10.57, 11.218], [5.274, 2.308, 5.533], [11.204, 9.951, 8.073], [7.93, 7.43, 10.722], [4.243, 9.788, 9.184], [3.831, 0.348, 0.05], [5.315, 8.16, 5.676], [10.345, 7.384, 7.162], [5.352, 6.336, 10.881], [2.466, 8.134, 3.123], [0.128, 2.244, 2.646], [2.592, 2.911, 6.065], [5.239, 9.289, 1.571], [2.532, 2.885, 0.264], [0.245, 6.657, 2.129], [4.218, 2.457, 8.801], [5.476, 5.684, 2.815], [2.964, 8.899, 0.288], [11.203, 10.423, 2.665], [8.358, 1.904, 0.435], [2.747, 0.422, 8.36], [1.7, 4.497, 8.972], [11.086, 2.275, 5.397], [9.23, 4.555, 6.281], [3.025, 2.705, 3.042], [11.249, 2.267, 8.15], [7.459, 3.142, 3.96], [5.824, 1.474, 2.423], [6.289, 11.23, 10.499], [11.054, 2.591, 11.142], [6.835, 8.342, 8.316], [3.14, 11.136, 2.504], [11.26, 7.928, 10.614], [8.678, 0.332, 3.351], [0.801, 10.989, 10.996], [10.882, 7.983, 4.571], [8.433, 8.875, 2.789], [7.749, 7.159, 5.94], [3.191, 0.147, 5.549], [2.248, 5.854, 11.296], [9.698, 4.229, 1.545], [5.829, 5.128, 5.98], [11.218, 5.262, 4.683], [2.133, 8.557, 6.174], [5.531, 0.482, 7.615], [8.435, 2.515, 9.163], [2.504, 5.406, 3.012], [9.101, 9.783, 5.861], [1.576, 7.327, 8.435], [7.76, 4.776, 11.234], [6.772, 5.428, 8.597], [0.093, 10.684, 5.298], [8.507, 10.843, 8.473]]}}, "structure_relaxed_by_dft": {"cubic_cell_side_angstrom": 11.275, "positions_angstrom": {"Al": [[3.747, 10.199, 1.156], [2.661, 6.995, 7.02], [6.993, 5.968, 10.23]], "Hf": [[3.916, 1.91, 1.443], [0.871, 6.157, 9.829], [6.681, 1.304, 4.404], [9.672, 9.934, 3.954], [0.112, 8.901, 6.35], [3.827, 1.492, 6.762], [9.484, 6.387, 5.504], [5.963, 6.728, 7.132], [9.345, 3.56, 10.69], [1.29, 6.695, 4.076], [4.602, 0.459, 9.368], [8.012, 0.681, 10.006]], "La": [[1.456, 1.937, 9.699], [0.587, 4.001, 6.744], [5.665, 8.631, 10.319], [3.836, 9.577, 4.45], [9.354, 8.676, 9.192], [7.231, 3.462, 7.008], [9.7, 3.445, 3.903], [3.795, 6.719, 1.545], [1.062, 4.081, 1.581], [3.983, 4.518, 9.82], [9.394, 6.5, 1.323], [1.88, 9.643, 9.372], [0.883, 8.849, 1.352], [1.459, 1.102, 4.172], [7.13, 10.682, 1.762], [6.795, 3.73, 1.79], [6.909, 10.025, 6.677], [3.996, 4.305, 4.621], [10.07, 0.704, 6.915], [6.723, 7.316, 3.854], [10.475, 0.751, 1.116]], "O": [[7.869, 1.274, 6.034], [5.028, 3.301, 0.475], [4.11, 6.609, 7.936], [6.146, 10.578, 4.378], [2.339, 5.783, 5.764], [10.404, 5.265, 10.235], [8.61, 6.012, 3.598], [8.872, 10.546, 11.175], [5.257, 2.265, 5.498], [11.183, 9.944, 8.045], [7.909, 7.43, 10.7], [4.26, 9.772, 9.099], [3.841, 0.332, 0.057], [5.22, 8.086, 5.692], [10.267, 7.35, 7.152], [5.349, 6.33, 10.874], [2.487, 8.115, 3.091], [0.14, 2.257, 2.653], [2.554, 2.832, 6.014], [5.217, 9.248, 1.621], [2.54, 2.895, 0.259], [0.263, 6.672, 2.165], [4.221, 2.466, 8.736], [5.454, 5.636, 2.814], [2.985, 8.874, 0.266], [11.155, 10.397, 2.659], [8.364, 1.919, 0.424], [2.741, 0.436, 8.358], [1.722, 4.538, 8.884], [11.035, 2.258, 5.383], [9.177, 4.539, 6.264], [3.039, 2.706, 3.015], [11.163, 2.297, 8.152], [7.421, 3.12, 3.943], [5.808, 1.44, 2.398], [6.269, 11.203, 10.492], [11.04, 2.622, 11.115], [6.809, 8.267, 8.308], [3.09, 11.085, 2.509], [11.253, 7.933, 10.592], [8.628, 0.335, 3.349], [0.827, 11.001, 10.97], [10.788, 7.96, 4.547], [8.413, 8.832, 2.764], [7.682, 7.153, 5.923], [3.156, 0.082, 5.579], [2.246, 5.855, 11.229], [9.688, 4.233, 1.544], [5.806, 5.084, 5.972], [11.173, 5.278, 4.676], [2.031, 8.318, 5.92], [5.556, 0.494, 7.601], [8.378, 2.532, 9.121], [2.492, 5.419, 3.048], [9.101, 9.722, 5.874], [1.536, 7.38, 8.342], [7.776, 4.798, 11.214], [6.675, 5.36, 8.611], [0.093, 10.632, 5.275], [8.47, 10.803, 8.455]]}}, "run_times": ["melt and quench on the learned potential PET-MAD-S 1.6 (with VASP's single points, to correct its pressure), 6 runs (96 to 104 atoms): 8,119 to 9,483 s each on 4 vCPUs (AMD EPYC).", "r²SCAN+rVV10 relaxation in VASP, 6 runs (96 to 104 atoms): 1,183 to 6,062 s each on 16 vCPUs (AMD EPYC, Intel Xeon).", "r²SCAN response to a field in VASP, 4 runs (96 to 101 atoms): 1,207 to 4,452 s each on 16 vCPUs (AMD EPYC, Intel Xeon).", "r²SCAN+rVV10 force constants in VASP, 4 runs (96 to 101 atoms): 1,304 to 3,466 s each on 16 vCPUs (AMD EPYC).", "r²SCAN+rVV10 elastic constants in VASP, 6 runs (96 to 104 atoms): 1,551 to 5,838 s each on 16 vCPUs (AMD EPYC, Intel Xeon).", "HSE06 levels in VASP, 4 runs (96 to 101 atoms): 284 to 907 s each on 16 vCPUs (AMD EPYC, Intel Xeon).", "r²SCAN optical spectrum in VASP, 4 runs (96 to 101 atoms): 1,308 to 2,347 s each on 16 vCPUs (AMD EPYC)."]}